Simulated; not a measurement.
{"formula": "RhSeF", "space_group": "C2/m", "property": "electronic permittivity and Born charges", "method": {"name": "HSE06 perturbation theory, with the ions held, on the structure from r²SCAN+rVV10", "program": "dft", "known_error": "In our tests of HSE06 on 19 crystals without moments, the electronic permittivity was typically 2% from the measured one, and at worst 35% too low."}, "notes": ["The indices and the reflectance, at normal incidence, hold well below the gap and above the vibrations, and the polarisability is by Clausius and Mossotti's relation. A single permittivity is a mean over directions, and the single index and the reflectance follow from the mean electronic permittivity. The principal indices are listed lowest first, and the birefringence is their spread.", "Tensors have x along a and y in the plane of a and b, and a Born tensor is that of the atom at its site's listed position, with a row for each direction of the field.", "The structure's stability wasn't tested in HSE06."], "caution": "Some of these results are doubtful; see the notes after them.", "values": {"electronic_permittivity": 6.83, "refractive_index": 2.61, "principal_refractive_indices": [2.137, 2.611, 3.017], "birefringence": 0.88, "reflectance_below_the_gap": 0.199, "electronic_polarisability_Å3_per_formula_unit": 7.89, "electronic_permittivity_tensor": [[6.28, 0, -0.96], [0, 9.1, 0], [-0.96, 0, 5.11]], "born_charges_e": [{"site": "Rh", "mean": 1.54, "tensor": [[1.29, 0, -1.11], [0, 1.4, 0], [-0.92, 0, 1.92]]}, {"site": "Se", "mean": 0.53, "tensor": [[0.27, 0, 0.17], [0, 1.03, 0], [0.16, 0, 0.29]]}, {"site": "F", "mean": -2.07, "tensor": [[-1.57, 0, 0.94], [0, -2.43, 0], [0.76, 0, -2.21]]}]}, "structure": {"cell": {"a": 11.767, "b": 3.403, "c": 6.071, "beta": 124.5}, "sites": [["Rh", "4i", 0.2513, 0, 0.2438], ["Se", "4i", 0.1229, 0, 0.4379], ["F", "4i", 0.3564, 0, 0.0433]], "relaxed_in": "r²SCAN+rVV10", "starting_structure": "a calculated one, made by putting other elements into a structure from the Materials Project or the Crystallography Open Database and relaxing it with the learned potential PET-OMat"}, "ground_state": {"method": "r²SCAN+rVV10", "program": "dft", "energy_above_hull_meV_per_atom": 27, "magnetic_order": "none"}, "notes_on_the_results": {"notes": ["Light that passes straight through the layers has indices of 2.495 and 3.017, which differ by 0.522.", "Where the gap without exact exchange is narrow or closed, as it is here, HSE06's electronic permittivity can be far off.", "The remaining notes are on the crystal's structure and ground state.", "The crystal lies 27 meV per atom above another structure of this formula, one from OQMD in space group P3m1.", "In our tests on compounds of Rh, Ir, Pd, Pt or Au with oxygen or a halogen, so narrow a gap in r²SCAN+rVV10 was typically 45 to 65% narrower than HSE06's, which may itself be too wide."]}, "run_times": {"this_property": ["HSE06 single point (6 atoms, 96 k-points): 15 s on 16 vCPUs (AMD EPYC).", "HSE06 DFPT permittivity and Born charges with their ground state (6 atoms, 96 k-points, further k-points of its own for the field's response): 59 s on 16 vCPUs (AMD EPYC).", "Together these used 20 vCPU-minutes."]}}